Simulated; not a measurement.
{"formula": "NaLiRuO3", "space_group": "C2/m", "property": "relaxed structure and formation energy", "method": {"name": "r²SCAN", "program": "dft", "known_error": "On oxides and halides in our tests, it missed measured formation enthalpies by 0.07 eV per atom and volumes by 1% on average. Its competing phases and elements may have used any of our builds. Put on one zero, their energies agreed within 0.13 meV per atom in nine of ten, but about one magnetic run in fifty ended in another state."}, "notes": ["A learned potential took the relaxation's first steps, and DFT finished it. No distortion of lower symmetry was looked for, except any that an order of spins or orbitals brings, so the crystal may be unstable against one.", "The hull is built from a list of measured and predicted phases of these elements, in the same method. Most of those were relaxed by a learned potential and then loosely by DFT, which in a few left the potential's cell as it was.", "In our tests the cohesive energies of 22 transition metals missed by 0.4 eV per atom on average, and a compound carries its elements' errors in proportion.", "A label such as Li1 counts that element's sites, in the structure's order.", "The formation energy is relative to bcc Na, bcc Li, hcp Ru and O₂ molecules.", "Our list of phases has no other structure of this formula, so none was compared.", "Its gap is called direct or indirect in the zone of the magnetic cell, which is twice as large as the crystal's primitive cell and folds its bands.", "The calculation leaves out spin–orbit coupling, which is strong on Ru, and can change or remove the moments, and with them the order and any gap.", "r²SCAN can choose the wrong magnetic order, or give one to a crystal that really has none."], "caution": "Some of these results are doubtful; see the notes after them.", "values": {"formation_energy_eV_per_atom": -1.623, "energy_above_hull_meV_per_atom": 6, "cohesive_energy_eV_per_atom": 4.54, "band_gap_eV": 0.72, "gap_is_direct": false, "least_direct_gap_eV": 0.77, "density_g_per_cm3": 4.87, "volume_Å3_per_atom": 10.17, "magnetic_order": "antiferromagnetic", "kind_of_order_is_decided_in_this_method": true, "net_moment_μB_per_formula_unit": 0.0, "dimensions_of_bonding": 3, "is_polar": false, "nearest_neighbours_Å": {"Ru–O": 1.96, "Li–O": 2.06, "Na–O": 2.31}, "neighbours": {"Na": "6 O (4 at 2.31 and 2 at 2.32 Å) [NaO₆ octahedron, angles 80 to 102°]", "Li1": "6 O (2 at 2.06 and 4 at 2.32 Å, the nearest two 180° apart) [LiO₆ octahedron, uneven bonds, angles 80 to 100°]", "Li2": "6 O (4 at 2.13 and 2 at 2.22 Å) [LiO₆ octahedron, angles 82 to 98°]", "Ru": "6 O (2 at 1.96, 2 at 2.02 and 2 at 2.08 Å) [RuO₆ octahedron, angles 82 to 96°]", "O1": "2 Ru at 2.02 Å, 2 Li at 2.06 and 2.22 Å and 2 Na at 2.31 Å", "O2": "2 Ru at 1.96 and 2.08 Å, 2 Li at 2.13 and 2.32 Å and 2 Na at 2.31 and 2.32 Å"}, "shortest_distances_of_other_pairs_Å": {"Na–Na": 2.91, "Na–Li": 2.99, "Li–Ru": 3.02, "Ru–Ru": 3.04, "Li–Li": 3.11, "Na–Ru": 3.11}, "lowest_mixture_of_other_formulas": [{"formula": "Na3LiRu2O6", "space_group": "C2/m", "share_of_atoms": 0.667, "formation_energy_eV_per_atom": -1.584, "structure_is_from": "OQMD"}, {"formula": "Li2RuO3", "space_group": "C2/m", "share_of_atoms": 0.333, "formation_energy_eV_per_atom": -1.718, "structure_is_from": "OQMD"}], "energy_above_that_mixture_meV_per_atom": 6}, "structure": {"cell": {"a": 5.217, "b": 9.211, "c": 5.326, "beta": 107.59}, "sites": [["Na", "4g", 0, 0.3419, 0], ["Li", "2a", 0, 0, 0], ["Li", "2d", 0, 0.5, 0.5], ["Ru", "4h", 0, 0.1651, 0.5], ["O", "4i", 0.2027, 0, 0.7221], ["O", "8j", 0.2487, 0.329, 0.7081]], "relaxed_in": "r²SCAN", "before_relaxation": {"source": "a calculated one, made by putting other elements into a structure from the Materials Project or the Crystallography Open Database and relaxing it with the learned potential PET-OMat", "space_group": "C2/m", "cell": {"a": 5.299, "b": 9.07, "c": 5.416, "beta": 107.4}, "sites": [["Na", "4g", 0, 0.3392, 0], ["Li", "2a", 0, 0, 0], ["Li", "2d", 0, 0.5, 0.5], ["Ru", "4h", 0, 0.1639, 0.5], ["O", "4i", 0.2043, 0, 0.7305], ["O", "8j", 0.2403, 0.3286, 0.7042]]}}, "notes_on_the_results": {"notes": ["Through its 6 O, Na shares edges with 3 Na, 5 Li and 4 Ru, and corners with 2 Li and 4 Ru. Through its 6 O, Li1 shares edges with 6 Na, 2 Li and 4 Ru, and corners with 2 Li (Li–O–Li 167°) and 4 Ru. Through its 6 O, Li2 shares edges with 4 Na, 2 Li and 6 Ru, and corners with 4 Na and 2 Li (Li–O–Li 167°). Through its 6 O, Ru shares edges with 4 Na, 5 Li and 3 Ru, and corners with 4 Na and 2 Li.", "Without a U, the gap in r²SCAN of a compound with moments on an open d shell can be several times too narrow."]}, "run_times": {"relaxation_and_ground_state": ["The learned potential PET-MAD, first guess at the structure, which DFT may not use (12 atoms): 8 s on 4 vCPUs (AMD EPYC).", "r²SCAN single point, 10 runs (12 atoms): from 14 s (180 k-points, light settings) to 41 s (180 k-points, spin-polarised, light settings) on 4 vCPUs (Intel Xeon), summing to 4.3 min.", "r²SCAN single point, 24 runs (spin-polarised): from 5 s (24 atoms, 90 k-points, light settings) to 36 s (12 atoms, 288 k-points) on 16 vCPUs, summing to 5.9 min.", "r²SCAN relaxation, 8 runs (spin-polarised): from 10 s (12 atoms, 288 k-points, 7 steps) to 2.2 min (48 atoms, 48 k-points, 11 steps) on 16 vCPUs, summing to 5.8 min.", "r²SCAN single point with band energies, 3 runs (24 atoms, 144 k-points, spin-polarised): from 21 s (bands at 17 k-points) to 98 s (bands at 182 k-points) on 16 vCPUs (Intel Xeon), summing to 2.4 min.", "Together these used 4.1 vCPU-hours."]}}